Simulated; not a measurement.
{"formula": "Pt2SbTe2", "space_group": "P6_3/mmc", "property": "relaxed structure and formation energy", "method": {"name": "r²SCAN+rVV10", "program": "our DFT code", "known_error": "On layered crystals in our tests, it missed measured formation enthalpies by 0.08 eV per atom and volumes by 1.9% on average. Its competing phases and elements may have used any of our builds. Put on one zero, their energies agreed within 0.13 meV per atom in nine of ten, but about one magnetic run in fifty ended in another state."}, "notes": ["A learned potential took the relaxation's first steps, and DFT finished it. No distortion of lower symmetry was looked for, except any that an order of spins or orbitals brings, so the crystal may be unstable against one.", "The values with spin–orbit coupling rest on a further run, with no atom moved. All the others leave it out. In our tests on six compounds, our DFT code and VASP differed by 0.01 eV per atom on average in the coupling's effect on the formation energy.", "The hull is built from a list of measured and predicted phases of these elements, in the same method. Most of those were relaxed by a learned potential and then loosely by DFT, which in a few left the potential's cell as it was.", "In our tests the cohesive energies of 22 transition metals missed by 0.4 eV per atom on average, and a compound carries its elements' errors in proportion.", "The states at the Fermi level are averaged over about 0.1 eV.", "The formation energy is relative to fcc Pt, rhombohedral Sb and trigonal Te.", "Our list of phases has no other structure of this formula, so none was compared."], "structure": {"cell": {"a": 4.091, "c": 16}, "sites": [["Pt", "4e", 0, 0, 0.1608], ["Sb", "2c", "1/3", "2/3", 0.25], ["Te", "4f", "1/3", "2/3", 0.5807]], "relaxed_in": "r²SCAN+rVV10", "before_relaxation": {"source": "a calculated one from the Alexandria database", "space_group": "P6_3/mmc", "cell": {"a": 4.14, "c": 16.219}, "sites": [["Pt", "4e", 0, 0, 0.161], ["Sb", "2c", "1/3", "2/3", 0.25], ["Te", "4f", "1/3", "2/3", 0.5819]]}}, "values": {"formation_energy_eV_per_atom": -0.414, "energy_above_hull_meV_per_atom": 31, "cohesive_energy_eV_per_atom": 4.42, "band_gap_eV": 0.0, "states_at_fermi_level_per_eV_per_atom": 0.34, "unenhanced_sommerfeld_coefficient_mJ_per_K2_per_mol_of_atoms": 0.79, "density_g_per_cm3": 10.99, "volume_Å3_per_atom": 23.19, "magnetic_order": "none", "formation_energy_with_spin_orbit_eV_per_atom": -0.384, "band_gap_with_spin_orbit_eV": 0.0, "states_at_fermi_level_with_spin_orbit_per_eV_per_atom": 0.34, "dimensions_of_bonding": 2, "is_polar": false, "nearest_neighbours_Å": {"Pt–Te": 2.69, "Pt–Sb": 2.76}, "neighbours": {"Pt": "3 Te at 2.69 Å, 3 Sb at 2.76 Å and 1 Pt at 2.85 Å", "Sb": "6 Pt at 2.76 Å [distorted trigonal prism]", "Te": "3 Pt at 2.69 Å"}, "lowest_mixture_of_other_formulas": [{"formula": "Pt3Te4", "space_group": "R-3m", "share_of_atoms": 0.7, "formation_energy_eV_per_atom": -0.408, "structure_is_from": "the Materials Project"}, {"formula": "PtSb2", "space_group": "Pa-3", "share_of_atoms": 0.3, "formation_energy_eV_per_atom": -0.53, "structure_is_from": "the Materials Project"}], "energy_above_that_mixture_meV_per_atom": 31}, "notes_on_the_results": {"notes": ["Through its 3 Te, Pt shares corners with 6 Pt (Pt–Te–Pt 99°). That count leaves out Sb.", "The strongest bonds, judged by their lengths, form layers, and the shortest contact between those is Te–Te at 3.50 Å.", "The relaxed crystal is itself among the listed phases, one built by analogy with a form of Ni₂SbTe₂.", "No lower state came from starting with parallel spins."]}, "run_times": {"relaxation_and_ground_state": ["The learned potential PET-MAD, first guess at the structure, which DFT may not use (10 atoms): 17 s on 4 vCPUs (AMD EPYC).", "Our DFT code, r²SCAN+rVV10 single point, 4 runs (10 atoms): from 10 s (243 k-points, light settings) to 19 s (243 k-points, spin-polarised, light settings) on 4 vCPUs (AMD EPYC), summing to 63 s.", "Our DFT code, r²SCAN+rVV10 relaxation, 2 runs (10 atoms): 12 s (576 k-points, 5 steps) and 13 s (243 k-points, 8 steps) on 16 vCPUs (AMD EPYC).", "Our DFT code, r²SCAN+rVV10 single point with band energies (10 atoms, 300 k-points, bands at 96 k-points): 12 s on 16 vCPUs (AMD EPYC).", "Our DFT code, r²SCAN+rVV10 single point with density of states (10 atoms, 98 k-points, 784-point k-mesh for the density of states): 8 s on 16 vCPUs (AMD EPYC).", "Our DFT code, r²SCAN+rVV10+SOC single point with density of states (10 atoms, 98 k-points, 784-point k-mesh for the density of states): 22 s on 16 vCPUs (AMD EPYC).", "Together these used 23 vCPU-minutes."]}}